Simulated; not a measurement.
{"formula": "CuIn2Se4", "space_group": "I-4", "property": "relaxed structure and formation energy", "method": {"name": "r²SCAN+rVV10", "program": "dft", "known_error": "On compounds with a large volume per atom in our tests, it missed measured formation enthalpies by 0.06 eV per atom and volumes by 1.7% on average. Its competing phases and elements may have used any of our builds. Put on one zero, their energies agreed within 0.13 meV per atom in nine of ten, but about one magnetic run in fifty ended in another state."}, "notes": ["A learned potential took the relaxation's first steps, and DFT finished it. No distortion of lower symmetry was looked for, except any that an order of spins or orbitals brings, so the crystal may be unstable against one.", "The hull is built from a list of measured and predicted phases of these elements, in the same method. Most of those were relaxed by a learned potential and then loosely by DFT, which in a few left the potential's cell as it was.", "In our tests the cohesive energies of 22 transition metals missed by 0.4 eV per atom on average, and a compound carries its elements' errors in proportion.", "The states at the Fermi level are averaged over about 0.1 eV.", "A label such as In1 counts that element's sites, in the structure's order.", "The formation energy is relative to fcc Cu, fcc In and trigonal Se.", "Our list of phases has no other structure of this formula, so none was compared.", "The relaxed crystal is itself among the listed phases, one from the Materials Project."], "values": {"formation_energy_eV_per_atom": -0.497, "energy_above_hull_meV_per_atom": 52, "cohesive_energy_eV_per_atom": 3.39, "band_gap_eV": 0.0, "states_at_fermi_level_per_eV_per_atom": 0.68, "unenhanced_sommerfeld_coefficient_mJ_per_K2_per_mol_of_atoms": 1.6, "density_g_per_cm3": 5.61, "volume_Å3_per_atom": 25.74, "magnetic_order": "none", "dimensions_of_bonding": 3, "is_polar": false, "nearest_neighbours_Å": {"Cu–Se": 2.39, "In–Se": 2.6}, "neighbours": {"Cu": "4 Se at 2.39 Å [CuSe₄ tetrahedron, angles 103 to 113°]", "In1": "4 Se at 2.60 Å [InSe₄ tetrahedron]", "In2": "4 Se at 2.60 Å [InSe₄ tetrahedron, angles 106 to 117°]", "Se": "1 Cu at 2.39 Å and 2 In at 2.60 Å"}, "shortest_distances_of_other_pairs_Å": {"Cu–In": 3.97}, "lowest_mixture_of_other_formulas": [{"formula": "CuIn5Se8", "space_group": "C2", "share_of_atoms": 0.5, "formation_energy_eV_per_atom": -0.638, "structure_is_by_analogy": true}, {"formula": "CuInSe2", "space_group": "I-42d", "share_of_atoms": 0.429, "formation_energy_eV_per_atom": -0.537, "structure_is_from": "the Materials Project"}, {"formula": "Se", "share_of_atoms": 0.071}], "energy_above_that_mixture_meV_per_atom": 52}, "structure": {"cell": {"a": 5.619, "c": 11.417}, "sites": [["Cu", "2a", 0, 0, 0], ["In", "2b", 0, 0, 0.5], ["In", "2c", 0, 0.5, 0.25], ["Se", "8g", 0.2053, 0.2616, 0.8697]], "relaxed_in": "r²SCAN+rVV10", "before_relaxation": {"source": "a calculated one from the Materials Project", "space_group": "I-4", "cell": {"a": 5.746, "c": 11.59}, "sites": [["Cu", "2a", 0, 0, 0], ["In", "2b", 0, 0, 0.5], ["In", "2c", 0, 0.5, 0.25], ["Se", "8g", 0.2082, 0.2593, 0.8705]]}}, "notes_on_the_results": {"notes": ["Through its 4 Se, Cu shares corners with 8 In. Through its 4 Se, each In shares corners with 4 Cu and 4 In (In–Se–In 101°).", "No lower state came from starting with parallel or opposed spins."]}, "run_times": {"relaxation_and_ground_state": ["The learned potential PET-MAD, first guess at the structure, which DFT may not use (7 atoms): 9 s on 4 vCPUs (Intel Xeon).", "r²SCAN+rVV10 single point, 6 runs (7 atoms): from 9 s (256 k-points, light settings) to 38 s (200 k-points, spin-polarised, light settings) on 4 vCPUs, summing to 1.9 min.", "r²SCAN+rVV10 single point, 2 runs (light settings): 7 s (7 atoms, 200 k-points) and 10 s (14 atoms, 100 k-points, spin-polarised) on 16 vCPUs.", "r²SCAN+rVV10 single point (14 atoms, 128 k-points, spin-polarised, light settings): 4 s on one H100 GPU.", "r²SCAN+rVV10 relaxation (7 atoms, 200 k-points, 5 steps): 25 s on 4 vCPUs (Intel Xeon Platinum 8488C).", "r²SCAN+rVV10 single point with band energies (7 atoms, 245 k-points, bands at 168 k-points): 24 s on 4 vCPUs (AMD EPYC 9R45).", "Together these used 16 vCPU-minutes and 4 s of an H100."]}}